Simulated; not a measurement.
{"formula": "Ba3MgSi2O8", "space_group": "P-3", "property": "effective masses", "method": {"name": "r²SCAN without spin–orbit coupling or phonons, as the bare bands' conductivity masses, averaged over each edge's carriers at 300 K", "program": "The DFT code and BoltzTraP2 26.3.1", "known_error": "We have no test on bands as narrow as its holes', whose masses depend strongly on the functional, and whose real carriers often hop as small polarons, while in our tests the electrons' masses of 12 semiconductors were 8% off HSE06's."}, "notes": ["A carrier's mass is the harmonic mean over directions.", "The distance to the next band is the least at one k-point, among the states within 0.1 eV of the edge.", "Coordinates of k are in the reciprocal axes of the conventional cell.", "The remaining notes are on the crystal's structure and ground state.", "The gap in r²SCAN is typically 20 to 30% too narrow, by our tests."], "structure": {"cell": {"a": 9.727, "c": 7.284}, "sites": [["Ba", "1a", 0, 0, 0], ["Ba", "2d", "1/3", "2/3", 0.0085], ["Ba", "6g", 0.0021, 0.3341, 0.6811], ["Mg", "1b", 0, 0, 0.5], ["Mg", "2d", "1/3", "2/3", 0.5178], ["Si", "6g", 0.0093, 0.3379, 0.2427], ["O", "6g", 0.0013, 0.8254, 0.6756], ["O", "6g", 0.0514, 0.3572, 0.0275], ["O", "6g", 0.1562, 0.6656, 0.701], ["O", "6g", 0.1558, 0.4903, 0.3513]], "relaxed_in": "r²SCAN", "starting_structure": "a calculated one from the Materials Project"}, "values": {"electron_mass_mₑ": 1.1, "electron_masses_by_direction_mₑ": {"in the ab plane": 1.1, "along c": 1.2}, "electron_density_of_states_mass_mₑ": 2.0, "effective_density_of_conduction_states_at_300_K_per_cm3": 6.9e+19, "conduction_bottom_at": "Γ", "distance_to_the_next_conduction_band_eV": 0.0, "hole_mass_mₑ": 5.2, "hole_masses_by_direction_mₑ": {"in the ab plane": 18, "along c": 2.2}, "hole_density_of_states_mass_mₑ": 8.1, "effective_density_of_valence_states_at_300_K_per_cm3": 5.8e+20, "valence_top_at": "near k = (0.67, −0.33, 0.09)", "distance_to_the_next_valence_band_eV": 0.0}, "ground_state": {"method": "r²SCAN", "program": "dft", "energy_above_hull_meV_per_atom": 3, "magnetic_order": "none"}, "notes_on_the_results": {"notes": ["Two bands meet at the conduction bottom.", "The valence band comes within 0.02 eV of its top at Γ too."]}, "run_times": {"this_property": ["r²SCAN single point with band energies, 6 runs (42 atoms, 18 k-points): from 10 s (bands at 12 k-points) to 2.1 min (bands at 320 k-points) on 16 vCPUs (AMD EPYC), summing to 6.0 min.", "r²SCAN single point with band energies (42 atoms, 18 k-points, bands at 1 k-point): 14 s on 4 vCPUs (AMD EPYC).", "BoltzTraP2, band interpolation and Boltzmann transport (42 atoms, 14 bands, 407 irreducible k-points): 9 s on 4 vCPUs (AMD EPYC).", "Together these used 97 vCPU-minutes."]}}